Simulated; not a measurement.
{"formula": "ZrCu5", "space_group": "F-43m", "property": "surface energy and work function", "of": {"face": "(1 1 0)", "terminations": ["2 Cu, with ZrCu3 at 1.21 Å beneath it as cut", "ZrCu3, with 2 Cu at 1.21 Å beneath it as cut"]}, "method": {"name": "r²SCAN on a slab", "program": "dft", "known_error": "In our r²SCAN tests, work functions were 0.2 eV too low on average and up to 0.7 (37 faces of 16 crystals), and five elements' mean surface energies within 21% of measurement; compounds' are untested."}, "notes": ["The surface stress is rough: in our test on one face of a metal, it went from 0.8 to 1.9 N/m with the mesh and the thickness.", "The cut breaks 39.5 Cu–Cu (2.40 to 2.83 Å) and 27.3 Zr–Cu (2.83 to 2.96 Å) bonds per nm², for the two new faces together.", "The slab's two sides differ, so its energy and stress are their means, and any pair of numbers is in the order of the terminations.", "The slab is bare and stoichiometric. A learned potential (PET-OMat) chose its cut and starting positions, from which r²SCAN relaxed it, with its middle held. A reconstruction may have been missed, and no other thickness was tried."], "values": {"mean_surface_energy_J_per_m2": 1.88, "work_function_eV": [4.49, 3.84], "mean_tensile_surface_stress_averaged_over_directions_N_per_m": 1.9, "outer_atoms_move_out_from_slab_middle_A": [{"Cu": -0.04}, {"Zr": -0.22, "Cu": {"least": -0.37, "greatest": -0.05}}]}, "structure": {"cell": {"a": 6.824}, "sites": [["Zr", "4a", 0, 0, 0], ["Cu", "4c", 0.25, 0.25, 0.25], ["Cu", "16e", 0.6241, 0.6241, 0.6241]], "relaxed_in": "r²SCAN", "starting_structure": "a calculated one from the Materials Project", "slab": {"atoms": 30, "thickness_A": 12.1, "surface_cell": {"a": 4.83, "b": 6.82, "gamma": 90.0}}}, "ground_state": {"method": "r²SCAN", "program": "dft", "energy_above_hull_meV_per_atom": 1, "magnetic_order": "none"}, "notes_on_the_results": {"notes": ["Another cut of this face gives 1.9 J/m²."]}, "run_times": {"this_property": ["The learned potential PET-OMat, first guess at the structure, which DFT may not use (6 atoms): 7 s on 4 vCPUs (Intel Xeon).", "The learned potential PET-OMat, screening and relaxations of candidate slabs, 3 runs (at most 112 atoms): from 47 s (1 face) to 3.1 min (7 faces) on 16 vCPUs, summing to 4.7 min.", "r²SCAN relaxation in a fixed cell, 6 runs (cell with vacuum): from 32 s (30 atoms, 64 k-points, 4 steps) to 1.9 min (30 atoms, 48 k-points, 4 steps) on 16 vCPUs, summing to 7.2 min.", "r²SCAN single point, 8 runs: from 24 s (12 atoms, 1,216 k-points) to 3.9 min (60 atoms, 64 k-points, cell with vacuum) on 16 vCPUs, summing to 16 min.", "r²SCAN single point, 3 runs (6 atoms): from 2.8 min (2,736 k-points) to 4.7 min (2,592 k-points) on 4 vCPUs (Intel Xeon), summing to 11 min.", "Together these used 8.3 vCPU-hours.", "These runs were for 6 cuts of its faces together."]}}